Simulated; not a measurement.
{"formula": "BaLaAgSe3", "space_group": "Cmcm", "property": "surface energy and band edges", "of": {"face": "(0 0 1)", "termination": "half a plane of BaAgSe, with Se at 2.10 Å beneath it as cut"}, "method": {"name": "r²SCAN+rVV10 on a slab, with HSE06 for the band edges that are marked so", "program": "dft", "known_error": "In our tests on ten faces, ionisation energies were on average 0.4 eV off in HSE06 and 0.8 in r²SCAN, and up to 1.1 and 1.7 too low (MgO), and seven faces' affinities 0.3 and 0.4 eV off on average, and up to 0.9 and 1.2; the surface energy is untested."}, "notes": ["The band edges are the crystal's own, and leave out the face's states in the gap.", "The cut leaves half of one plane on each side, and a face that ends in a whole plane can have very different values.", "The cut breaks 9.7 Ba–Se (3.40 to 3.77 Å), 3.2 Ag–Se (2.63 Å) and 3.2 La–Se (3.00 Å) bonds per nm², besides 6.5 Ag–La (3.55 Å) contacts, for the two new faces together.", "The slab is bare and stoichiometric. A learned potential (PET-OMat) chose its cut and starting positions, from which r²SCAN+rVV10 relaxed it, with its middle held. A reconstruction may have been missed.", "The remaining notes are on the crystal's structure and ground state.", "r²SCAN+rVV10 puts Cu's and Ag's filled d levels too high, so such a compound's gap is typically 0.6 to 1.1 eV too narrow, and can close."], "structure": {"cell": {"a": 4.375, "b": 14.167, "c": 11.079}, "sites": [["Ag", "4c", 0, 0.4714, 0.25], ["Ba", "4c", 0, 0.7497, 0.25], ["La", "4a", 0, 0, 0], ["Se", "4c", 0, 0.0813, 0.25], ["Se", "8f", 0, 0.3591, 0.0605]], "relaxed_in": "r²SCAN+rVV10", "starting_structure": "a calculated one from the Alexandria database", "slab": {"atoms": 48, "thickness_A": 22.2, "surface_cell": {"a": 4.37, "b": 14.17, "gamma": 90.0}}}, "values": {"surface_energy_J_per_m2": 0.72, "ionisation_energy_eV": 4.94, "electron_affinity_eV": 3.09, "ionisation_energy_hse06_eV": 5.21, "electron_affinity_hse06_eV": 2.95, "gap_at_face_eV": 1.62, "filled_surface_states_above_valence_top_eV": 0.23, "tensile_surface_stress_averaged_over_directions_N_per_m": -0.1, "outer_atoms_move_out_from_slab_middle_A": {"Ba": -0.63, "Se": 0.14, "Ag": -0.21}}, "ground_state": {"method": "r²SCAN+rVV10", "program": "dft", "energy_above_hull_meV_per_atom": 0, "magnetic_order": "none"}, "run_times": {"this_property": ["The learned potential PET-OMat, first guess at the structure, which DFT may not use (12 atoms): 7 s on 4 vCPUs (Intel Xeon).", "The learned potential PET-OMat, screening and relaxations of candidate slabs, 3 runs (at most 128 atoms): from 41 s (1 face) to 6.9 min (14 faces) on 16 vCPUs (AMD EPYC), summing to 8.9 min.", "r²SCAN+rVV10 relaxation in a fixed cell, 6 runs (cell with vacuum): from 28 s (36 atoms, 4 k-points, 5 steps) to 72 s (72 atoms, 4 k-points, 6 steps) on 16 vCPUs (AMD EPYC), summing to 5.0 min.", "r²SCAN+rVV10 single point, 6 runs (cell with vacuum): from 26 s (48 atoms, 4 k-points) to 52 s (60 atoms, 10 k-points) on 16 vCPUs (AMD EPYC), summing to 3.8 min.", "r²SCAN+rVV10 single point, 6 runs: from 20 s (12 atoms, 48 k-points) to 42 s (24 atoms, 10 k-points, cell with vacuum) on 4 vCPUs (AMD EPYC), summing to 2.9 min.", "r²SCAN+rVV10 single point with band energies, 3 runs (cell with vacuum): from 92 s (48 atoms, 10 k-points, bands at 21 k-points) to 2.4 min (60 atoms, 10 k-points, bands at 21 k-points) on 16 vCPUs (AMD EPYC), summing to 6.2 min.", "r²SCAN+rVV10 single point with band energies (12 atoms, 24 k-points, bands at 1 k-point): 11 s on 4 vCPUs (AMD EPYC).", "HSE06 single point with band energies (12 atoms, 24 k-points, bands at 2 k-points): 22 s on 16 vCPUs (AMD EPYC).", "HSE06 single point, 3 runs (cell with vacuum): from 58 s (24 atoms, 3 k-points) to 3.0 min (48 atoms, 4 k-points) on 16 vCPUs (AMD EPYC), summing to 5.7 min.", "Together these used 8.2 vCPU-hours.", "These runs were for 3 cuts of its faces together."]}}